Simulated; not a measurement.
{"material": "amorphous Si₆₈Y₂₀Al₁₂ oxynitride with 60% N", "nominal_atomic_percent": {"Al": 4.97, "N": 35.16, "O": 23.44, "Si": 28.15, "Y": 8.28}, "how_its_cells_were_made": "The learned potential PET-MAD-S 1.6 cooled 6 melts of about 100 atoms (starting temperature 3800 to 4100 K) at 84 to 91 K/ps, with its pressure corrected to DFT's, to 45% of their starting temperature, and then to 300 K in a few ps. VASP, in r²SCAN+rVV10 without spin, then relaxed each glass's atoms and volume at 0 K. Springs kept the hot anions from pairing. So fast a quench leaves more disorder than a real glass has, and the composition may really crystallise or unmix.", "cell": "Number 3 of 6. One cell's values scatter about the glass's.", "atoms_in_the_cell": {"Al": 5, "N": 36, "O": 25, "Si": 29, "Y": 9}, "structure": {"method": "A learned potential's quench, last relaxed in r²SCAN+rVV10 by our DFT code.", "cubic_cell_side_angstrom": 10.732, "positions_angstrom": {"Al": [[8.38, 7.01, 8.83], [1.86, 3.63, 4.16], [9.51, 5.68, 6.48], [9.71, 4.91, 9.53], [2.29, 10.12, 5.27]], "N": [[4.82, 5.41, 9.78], [7.03, 1.33, 0.79], [6.9, 10.54, 6.89], [8.09, 1.23, 8.83], [7.57, 9.57, 9.71], [10.71, 8.89, 0.7], [0.34, 4.42, 8.27], [4.58, 4.73, 6.5], [6.65, 10.05, 2.89], [10.69, 6.28, 4.81], [6.46, 2.82, 7.0], [2.92, 4.95, 1.1], [0.68, 4.25, 2.9], [10.62, 6.55, 2.0], [5.4, 7.37, 6.35], [6.96, 6.8, 10.09], [9.75, 6.78, 10.03], [1.47, 10.59, 6.85], [10.17, 1.07, 10.7], [5.66, 0.8, 9.03], [5.49, 2.02, 2.61], [10.51, 1.87, 7.81], [8.12, 8.02, 1.51], [6.6, 4.23, 1.01], [8.24, 1.55, 3.36], [0.09, 1.37, 2.86], [7.53, 8.02, 4.41], [2.26, 6.47, 3.04], [2.18, 6.0, 9.3], [7.7, 5.72, 5.82], [7.79, 8.08, 7.4], [8.78, 4.57, 3.25], [5.16, 6.43, 1.71], [9.96, 0.3, 5.37], [4.47, 2.54, 0.04], [3.57, 4.07, 3.56]], "O": [[0.48, 4.7, 0.21], [2.19, 3.16, 9.96], [9.4, 9.66, 3.33], [0.93, 9.97, 9.36], [3.0, 8.92, 8.33], [8.53, 5.34, 8.22], [1.37, 8.56, 4.64], [1.68, 10.66, 1.13], [3.95, 9.82, 5.75], [6.16, 3.99, 4.16], [5.58, 8.86, 0.48], [2.4, 2.29, 1.83], [3.0, 0.67, 9.25], [4.46, 2.21, 5.21], [1.43, 3.2, 5.81], [9.75, 3.92, 6.15], [4.7, 6.39, 4.12], [9.18, 3.33, 10.04], [10.3, 7.18, 7.2], [3.22, 7.58, 0.37], [2.69, 6.57, 5.77], [3.95, 2.53, 7.88], [3.89, 8.8, 2.54], [9.64, 9.93, 7.64], [2.31, 0.12, 3.64]], "Si": [[9.63, 0.6, 3.77], [1.57, 6.87, 4.63], [1.44, 4.53, 9.5], [7.09, 8.32, 0.1], [10.2, 5.42, 3.38], [3.02, 3.2, 0.64], [0.28, 3.31, 7.0], [5.98, 5.61, 0.26], [4.24, 1.71, 9.27], [3.77, 5.63, 2.81], [9.59, 1.88, 9.34], [7.08, 0.51, 10.04], [4.51, 7.99, 1.31], [0.34, 10.42, 0.11], [5.9, 2.69, 1.02], [7.11, 7.27, 5.98], [6.77, 1.31, 7.71], [8.01, 9.72, 7.92], [1.63, 0.97, 2.41], [3.41, 6.02, 10.39], [6.86, 0.94, 2.53], [9.75, 7.52, 0.86], [4.89, 3.04, 3.85], [10.58, 0.43, 6.9], [4.3, 6.16, 5.74], [7.92, 8.97, 2.99], [4.78, 3.07, 6.59], [2.19, 10.33, 8.38], [1.22, 5.36, 1.7]], "Y": [[7.99, 3.26, 5.03], [5.05, 9.23, 7.63], [0.86, 7.69, 8.84], [5.23, 8.99, 4.27], [9.5, 2.82, 1.66], [6.99, 5.79, 3.26], [1.61, 8.61, 2.24], [6.26, 5.1, 7.94], [9.76, 8.64, 5.54]]}}, "density": {"method": "The volume that VASP's r²SCAN+rVV10 gave after the learned potential's quench.", "known_error": "It was 4% from the measured density (root mean square) in 45 oxide glasses and dense films.", "g_per_cm3": 3.56}, "thermal_conductivity": {"method": "Calculated by the harmonic theory of Allen and Feldman, in r²SCAN+rVV10 without spin, by our plane-wave PAW DFT code. That relaxed the cell's atoms again at its volume, to 0.003 eV/Å, and found its force constants by perturbation theory, at 500 eV and Γ. They were interpolated to 4×4×4 wavevectors, with the long-ranged forces of the Born charges. A mode's diffusivity sums its couplings to the others by the heat flux, and we gave that sum's delta function a Gaussian's standard deviation of 1.5 meV, which is four spacings of the lower half of the modes. The modes have Bose–Einstein statistics, and the structure is frozen at every temperature. Anharmonicity, the long free paths of sound waves, any electrons' heat and a film's interfaces are left out.", "known_error": "It usually reads low, and it failed its check on films. For about 55 bulk oxide glasses at room temperature, it gave a median 0.8 of the measured value, and 0.65 to 1.1 for eight in ten. About a quarter of those were measured as diffusivities, which we multiplied by our own heat capacities. For 19 oxide and nitride films the median was 0.8 too, but that range was 0.5 to 1.6, and it predicted the changes between one laboratory's films no better than assuming none. In–Zn and In–Ga–Zn oxides read 0.45 to 0.75, and no oxide of Hf or Zr could be checked. Other temperatures are nearly unchecked, and the cold values can be much lower still, as Si₃N₄'s was at 100 K.", "at_300_k_w_per_m_k": 1.04, "along_x_y_and_z_at_300_k_w_per_m_k": [0.992, 1.03, 1.1], "by_temperature_w_per_m_k": {"100 K": 0.414, "150 K": 0.64, "200 K": 0.813, "250 K": 0.942, "300 K": 1.04, "400 K": 1.17, "500 K": 1.24, "600 K": 1.29}}, "dielectric_response": {"method": "Perturbation theory in r²SCAN+rVV10 by our DFT code, on a shifted 2×2×2 mesh, with the ions' part from the harmonic modes at Γ. One soft mode can dominate that part in a cell.", "known_error": "These weren't themselves checked against measurements. In 356 oxide cells both constants were a median 2% above those of a method in VASP, whose static constant erred by about 25% against measured oxides. That one was 1.6 to 1.8 times too high for five of nine films with much La or Zr, and only 0.4 to 0.6 of the four highest measured constants, those of Nb₂O₅, SrTa₂O₆, LaLuO₃ and a bismuth borate.", "electronic_dielectric_constant": 3.85, "static_dielectric_constant": 11.4, "mean_born_charges_e": {"Al": 2.92, "N": -2.45, "O": -2.09, "Si": 3.2, "Y": 3.66}}, "run_times": ["r²SCAN+rVV10 relaxation, perturbation theory with a field and Allen–Feldman sums in our DFT code (104 atoms): 427 s on 16 vCPUs (AMD EPYC)."]}